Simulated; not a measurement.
{"formula": "AgMoO2(PO4)", "space_group": "P2_1/c", "property": "orbital make-up of the electronic states", "method": {"name": "r²SCAN, with Löwdin's projections of the states", "program": "our DFT code", "known_error": "In our tests on 61 crystals, our DFT code and VASP agreed within 0.05 eV on a centre and 1 point on a share nine times in ten, but another choice of orbitals often changes a share by 10 to 60% of itself, and typically moves a centre by 0.1 eV, or by 0.3 for an early metal's d and 0.7 for a metal's p."}, "notes": ["Our DFT code projects the states on free atoms' orbitals, made orthogonal by Löwdin's method, and our own script averages over energy, so counts and shares are approximate.", "A shell's centre is the mean energy of the middle 80% of its filled states, over all its element's atoms, and its marks are the means around their 10% and 90% points. Its count includes its share of the bonds, so a formally empty shell has one too.", "What a shell has below the lowest energy that is counted, as in the 2s bands of N, O and F, is left out, so its count can be short.", "Energies are from the valence-band top, and states are counted down to −12 eV. A shell may have gaps between its marks, so its centre is a mean and needn't be a level. Weight in a distant band can pull a mark far out, and the centre too.", "The shares of the highest filled and the lowest empty state are means over any states that are degenerate with them. Those within 0.3 eV can differ, since a flatter band nearby can outweigh that state.", "The rest of the states lies in shells that aren't named, such as most elements' outer s, or in no orbital, as between the atoms. Most metals' empty p shells aren't projected on, so their neighbours' counts and shares take in part of that weight.", "The remaining notes are on the crystal's structure and ground state.", "r²SCAN puts Cu's and Ag's filled d levels too high, so such a compound's gap is typically 0.8 to 1.5 eV too narrow, and can close."], "structure": {"cell": {"a": 6.346, "b": 11.924, "c": 13.408, "beta": 115.66}, "sites": [["Ag", "4e", 0.0829, 0.213, 0.1255], ["Ag", "4e", 0.3725, 0.7019, 0.8587], ["Mo", "4e", 0.1438, 0.1014, 0.8851], ["Mo", "4e", 0.3759, 0.6019, 0.1311], ["P", "4e", 0.1897, 0.1129, 0.4356], ["P", "4e", 0.3663, 0.5414, 0.6233], ["O", "4e", 0.0373, 0.1644, 0.7556], ["O", "4e", 0.0626, 0.5683, 0.1208], ["O", "4e", 0.1072, 0.9613, 0.8581], ["O", "4e", 0.1492, 0.6164, 0.5959], ["O", "4e", 0.1957, 0.2374, 0.4656], ["O", "4e", 0.2741, 0.6752, 0.0078], ["O", "4e", 0.2918, 0.0704, 0.0624], ["O", "4e", 0.2955, 0.096, 0.3526], ["O", "4e", 0.3342, 0.0509, 0.5429], ["O", "4e", 0.444, 0.7037, 0.2316], ["O", "4e", 0.4765, 0.1083, 0.9174], ["O", "4e", 0.4961, 0.5248, 0.7476]], "relaxed_in": "r²SCAN", "starting_structure": "a calculated one from the Materials Project"}, "values": {"filled_shells": {"Ag 4d": {"electrons_per_atom": 9.9, "centre_eV": -1.09, "lower_mark_eV": -2.9, "upper_mark_eV": -0.3}, "Mo 4d": {"electrons_per_atom": 3.4, "centre_eV": -4.89, "lower_mark_eV": -7.2, "upper_mark_eV": -2.2}, "P 3p": {"electrons_per_atom": 1.0, "centre_eV": -5.84, "lower_mark_eV": -7.2, "upper_mark_eV": -3.0}, "O 2p": {"electrons_per_atom": 4.9, "centre_eV": -3.44, "lower_mark_eV": -6.8, "upper_mark_eV": -1.1}}, "shares_within_0.3_eV_of_the_valence_band_top_percent": {"Ag 4d": 63, "O 2p": 29, "Mo 4d": 3, "the rest": 4}, "shares_within_0.3_eV_of_the_conduction_band_bottom_percent": {"Mo 4d": 61, "O 2p": 28, "P 3p": 1, "Ag 4d": 1, "the rest": 9}, "shares_of_the_highest_filled_state_percent": {"Ag 4d": 61, "O 2p": 32, "Mo 4d": 3, "the rest": 4}, "shares_of_the_lowest_empty_state_percent": {"Mo 4d": 60, "O 2p": 24, "P 3p": 1, "Ag 4d": 1, "the rest": 13}}, "ground_state": {"method": "r²SCAN", "program": "our DFT code", "energy_above_hull_meV_per_atom": 0, "magnetic_order": "none"}, "run_times": {"this_property": ["Our DFT code, r²SCAN single point with density of states (72 atoms, 36 k-points, 225-point k-mesh for the density of states): 5.1 min on 16 vCPUs (AMD EPYC)."]}}